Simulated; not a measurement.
{"formula": "Tl3BS3", "space_group": "P2_1/m", "property": "point defect", "of": {"defect": "S vacancy", "site": ["S", "4f", 0.2497, 0.5881, 0.178]}, "method": {"name": "r²SCAN supercell at one k-point, searched from several starting structures in PBEsol, corrected for its size, and set against HSE06's band edges", "program": "VASP 6.6.1, with our DFT code for the band edges and the permittivity, and pydefect 0.10.1 for the correction", "known_error": "Seven anion vacancies' levels were 0.6 eV from measured ones on average; formation energies were 0.5 eV off for Schottky and Frenkel pairs, nearly all in halides, and a like calculation of neutral oxygen vacancies was 0.8 eV off."}, "notes": ["Charges from +2 to −2 were calculated, in a supercell of 56 atoms whose images lie 11.9 Å apart. There, at one mean-value k-point, away from Γ, VASP relaxed eleven defect structures with PBEsol, and then, with r²SCAN, the best at each charge that the defect held. A relaxation stops, often at its first step in the second functional, once it is predicted to gain under 4 meV more in the first or 8 meV in the second, and that gain is counted. One that runs out of steps may have up to 50 meV left. The size correction (after Kumagai and Oba) uses a static permittivity of 22 to 26 by axis. Of two sites it is on the one that is lowest at a charge of +2, by 0.03 eV in PBEsol. Its other charges were started only there, and on another site its levels may differ.", "The remaining notes are on the crystal's structure and ground state.", "The gap in r²SCAN is typically 20 to 30% too narrow, by our tests.", "With spin–orbit coupling a gap in r²SCAN is usually too narrow, so it needn't be nearer the real one than the gap without."], "caution": "Some of these results are doubtful; see the notes after them.", "values": {"host_band_gap_eV": 1.76, "stable_charges": [2, 0], "further_charges_may_be_stable": true, "transition_levels": [{"charges": "+2/0", "above_valence_band_eV": 1.45, "below_conduction_band_eV": 0.3}], "formation_energy_with_fermi_level_at_valence_band_top_eV": {"+2": -0.54, "+1": 0.99, "0": 2.37, "-1": 4.21, "-2": 6.02}, "formation_energy_with_fermi_level_in_mid_gap_eV": 1.22, "growth_for_these_energies": {"favours_the_defect": "most", "chemical_potentials_from_elements_at_0_K_eV": {"S": -0.94}, "in_equilibrium_with": ["solid Tl₂S from the Materials Project", "solid Tl₄B₉S₉ (structure by analogy)"]}, "opposite_growth": {"chemical_potentials_from_elements_at_0_K_eV": {"S": -0.01}, "in_equilibrium_with": ["solid Tl₂S₅ from the Materials Project", "solid Tl₂B₂S₇ (structure by analogy)"], "adds_to_formation_energy_eV": 0.92}, "capture_of_a_carrier": {"charge_before": 0, "captures": "hole", "zero_phonon_line_eV": 1.37, "relaxation_energy_eV": 0.85, "mean_phonon_energy_meV": null, "huang_rhys_factor": null, "classical_barrier_to_nonradiative_capture_eV": null, "emission_peak_if_radiative_eV": 0.52, "emission_width_at_300_K_eV": 0.52}}, "structure": {"cell": {"a": 5.581, "b": 9.807, "c": 6.716, "beta": 97.71}, "sites": [["Tl", "2e", 0.1675, 0.25, 0.0168], ["Tl", "4f", 0.2772, 0.5517, 0.6728], ["B", "2e", 0.6102, 0.25, 0.7393], ["S", "2e", 0.3252, 0.25, 0.5713], ["S", "4f", 0.2497, 0.5881, 0.178]], "relaxed_in": "r²SCAN", "starting_structure": "a measured one from the Crystallography Open Database"}, "ground_state": {"method": "r²SCAN", "program": "our DFT code", "energy_above_hull_meV_per_atom": 0, "magnetic_order": "none"}, "notes_on_the_results": {"notes": ["Aligned by the mean electrostatic potential, HSE06's valence-band top lies 0.18 eV below r²SCAN's, and its conduction-band bottom 0.07 eV above r²SCAN's, whose gap is 1.52 eV with the supercell's settings. These values leave out spin–orbit coupling, which narrows the ground state's gap by 0.13 eV. Unless it is said below, a deep level stays put while those edges move, so its depth changes by that edge's shift.", "The level (+2/0) takes more than one electron at once, but there the charge +1 lies 0.08 eV higher, so near that a negative U isn't shown. No negative state was found to be stable in the gap (though the crossing (0/−1) lies only 0.08 eV inside the conduction band).", "At a charge of +2, its nearest B (at first 1.82 Å away) moves about 0.6 Å outwards. At a charge of 0, one Tl atom nearby moves 1.6 Å towards the site, and then has 1 B at 2.79 Å, 2 S at 2.84 to 3.16 Å and 2 Tl at 3.47 to 3.58 Å.", "At a charge of −2 it or the atoms near it can rearrange, but the best such structure that was found misses being stable by 0.14 eV where it comes nearest: one Tl atom nearby moves 1.5 Å towards the site, and then has 2 B at 2.80 to 3.91 Å, 2 S at 2.89 to 3.27 Å and 5 Tl at 3.42 to 3.92 Å, while one other Tl atom moves 1.0 Å towards the site.", "At a charge of 0 the defect can capture a hole from the valence-band top, which frees 1.37 eV. The atoms then rearrange, by 37.0 amu^½ Å in mass-weighted distance, and give 0.85 eV to phonons, so the emission peaks at 0.52 eV. Of that relaxation, 0.15 eV is the correction for the cell's size, mostly for the ions' polarisation beyond it. The motion and its forces are only those within the cell. An atom moves by 1.5 Å or more, so that distance is too long if a like site lies nearer. By the forces that set off that motion, the phonons' mean energy is 32 meV, and so the Huang–Rhys factor is 27. That makes the band 0.39 eV wide at half its height in the cold, and 0.52 eV at 300 K. The two states' parabolas cross 0.08 eV up, which is the classical barrier to capture without light. Any error in HSE06's gap passes into these energies. This capture is at the level (+1/0), 1.37 eV above the valence-band top and 0.38 eV below the conduction-band bottom. That isn't among the levels above, since the state at a charge of +1 misses being stable by 0.08 eV where it comes nearest. In that state, with one unpaired electron and 33% of the atoms' spin on one B and one Tl, its nearest B (at first 1.82 Å away) moves about 0.8 Å outwards. One pair of parabolas doesn't describe so long a move, so the phonons' energy, the Huang–Rhys factor and the barrier can't be trusted. In our tests in GaN, this method's emission peaks were 0.15 to 0.9 eV too low.", "With the Fermi level less than 0.27 eV above the valence-band top its energy is below zero, so it would form until it had pushed the Fermi level back.", "At a charge of −1, where it isn't stable, the last carriers may be the band's own, which only so small a cell holds near the defect. Only the nearest neighbours are listed, so longer bonds may be left out."]}, "run_times": {"this_property": ["Our DFT code, r²SCAN single point (14 atoms, 36 k-points): 4 s on 4 vCPUs (AMD EPYC).", "Our DFT code, r²SCAN single point (14 atoms, 120 k-points): 9 s on 16 vCPUs (Intel Xeon).", "Our DFT code, HSE06 single point with band energies (14 atoms, 32 k-points, bands at 6 k-points): 3.9 min on 16 vCPUs (Intel Xeon).", "Our DFT code, r²SCAN single point with band energies (14 atoms, 72 k-points, bands at 4 k-points): 10 s on 4 vCPUs (AMD EPYC).", "Our DFT code, r²SCAN DFPT Γ-point phonons, permittivity and Born charges with their ground state (14 atoms, 40 k-points, further k-points of its own for the field's response): 85 s on 16 vCPUs (AMD EPYC).", "Our DFT code, r²SCAN DFPT Γ-point phonons with their ground state (14 atoms, 168 k-points): 70 s on 16 vCPUs (AMD EPYC).", "pydefect, finite-size charge corrections, 16 runs: 2 to 3 s each on 4 vCPUs (AMD EPYC), summing to 41 s.", "Its runs, timed or not, include those on the perfect crystal, and any on an element, but not those behind its hull of competing phases."]}}